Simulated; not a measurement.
{"formula": "NaMo6Br13", "space_group": "P-1", "property": "magnetic ground state among collinear orders", "method": {"name": "r²SCAN+U+rVV10 (U = 2.7 eV on Mo)", "program": "dft", "known_error": "On oxides and halides with a U in our tests, it told rightly whether a magnet has a net moment or is an antiferromagnet in 158 of 184, missed measured ordered moments by 0.3 μB on average, and gave an order to 10 of 11 that really have none. Its competing phases and elements may have used any of our builds. Put on one zero, their energies agreed within 0.13 meV per atom in nine of ten, but about one magnetic run in fifty ended in another state."}, "notes": ["The moments are spins alone, and a site's is that within a sphere whose radius is about 0.4 of its atom's shortest bond. That holds only a third to three quarters of a 4d or 5d ion's spin.", "A label such as Mo2 counts that element's sites, in the structure's order.", "A U can give moments to a compound with one d electron that really has none, as it does the metal SrVO₃, and VO₂, whose ions really pair."], "caution": "Some of these results are doubtful; see the notes after them.", "values": {"magnetic_order": "ferrimagnetic", "kind_of_order_is_decided_in_this_method": true, "net_moment_μB_per_formula_unit": 0.0, "site_moments_μB": {"Mo2": 0.38, "Mo3": -0.15, "Mo6": -0.23}}, "structure": {"cell": {"a": 9.303, "b": 9.433, "c": 14.582, "alpha": 96.79, "beta": 100.97, "gamma": 115.52}, "sites": [["Na", "2i", 0.0087, 0.2619, 0.227], ["Mo", "2i", 0.3026, 0.4924, 0.9386], ["Mo", "2i", 0.3137, 0.8822, 0.5401], ["Mo", "2i", 0.3708, 0.0429, 0.4046], ["Mo", "2i", 0.3991, 0.2767, 0.9752], ["Mo", "2i", 0.4448, 0.508, 0.1157], ["Mo", "2i", 0.4573, 0.8141, 0.4155], ["Br", "2i", 0.0288, 0.489, 0.8586], ["Br", "2i", 0.0495, 0.7103, 0.5914], ["Br", "2i", 0.1435, 0.7405, 0.3645], ["Br", "2i", 0.1449, 0.2728, 0.0291], ["Br", "2i", 0.1851, 0.0795, 0.2617], ["Br", "2i", 0.2296, 0.1161, 0.5298], ["Br", "2i", 0.2549, 0.262, 0.7972], ["Br", "2i", 0.2608, 0.9649, 0.9348], ["Br", "2i", 0.3444, 0.7174, 0.076], ["Br", "2i", 0.3786, 0.5343, 0.2909], ["Br", "2i", 0.4025, 0.6523, 0.5509], ["Br", "2i", 0.4602, 0.7077, 0.8466], ["Br", "2i", 0.4785, 0.0217, 0.7174]], "relaxed_in": "r²SCAN+U+rVV10 (U = 2.7 eV on Mo)", "starting_structure": "a measured one from the Crystallography Open Database"}, "ground_state": {"method": "r²SCAN+U+rVV10", "program": "dft", "energy_above_hull_meV_per_atom": 278}, "notes_on_the_results": {"notes": ["The lowest calculated mixture of competing phases rests on the fitted energy of Mo, with which that metal's compounds are usually off by 0.1 eV for each of its atoms, and seldom by over 0.3. Alloys and other metal-rich compounds of Mo are left out in r²SCAN+U+rVV10, and one of them might lower the mixture.", "Spins are opposed in all of the Mo2–Mo6 pairs at 2.63 Å and in none of the Mo6–Mo6 pairs at 3.72 Å.", "This is the lowest state found from 45 collinear starts. Some spins of a parallel start turned over by themselves, so there is no relaxed parallel state to compare with.", "A U works against bonds between atoms of Mo or W, and favours moments in their place. In our tests on real crystals that kept such bonds, the U raised the energies above the hull of four oxides of the type A₂Mo₃O₈ by 90 to 125 meV per atom, but those of two other oxides by under 40. There are such bonds in this crystal, whose energy above the hull may therefore be much too high, unless the competing phases have them too.", "The gap in r²SCAN+U+rVV10 may be too narrow, but a U on Mo or W can also open a gap in a crystal that is really a metal."]}}